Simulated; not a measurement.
{"formula": "NaLiTl2Cl4", "space_group": "Imma", "property": "Bader charges", "method": {"name": "r²SCAN+rVV10, with Bader's analysis of the density", "program": "our DFT code", "known_error": "In our tests on over 100 crystals, our DFT code's and VASP's mean charges of an element differed by 0.01 e in the median, and by about 0.3 e at most, in perchlorates, where our DFT code's match a calculation with all the electrons."}, "notes": ["A Bader charge is not an oxidation state: in a salt it's usually smaller, and in an alloy it also counts how the atoms share the space.", "Our own script averages the atoms' charges, and gives any maximum of the density on a bond between two like atoms of a non-metal or metalloid to those atoms.", "The values leave out spin–orbit coupling.", "The remaining notes are on the crystal's structure and ground state.", "Without spin–orbit coupling, the gap in r²SCAN+rVV10 of a halide of Tl or Pb is typically about 10% too narrow.", "With spin–orbit coupling a gap in r²SCAN+rVV10 is usually too narrow, so it needn't be nearer the real one than the gap without."], "structure": {"cell": {"a": 8.243, "b": 8.385, "c": 11.733}, "sites": [["Na", "4a", 0, 0, 0], ["Li", "4c", 0.25, 0.25, 0.25], ["Tl", "4b", 0, 0, 0.5], ["Tl", "4d", 0.25, 0.25, 0.75], ["Cl", "8h", 0, 0.0373, 0.2375], ["Cl", "8i", 0.2233, 0.25, 0.0215]], "relaxed_in": "r²SCAN+rVV10", "starting_structure": "a calculated one from the Alexandria database"}, "values": {"mean_charges_e": {"Na": 0.88, "Li": 0.93, "Tl": 0.71, "Cl": -0.81}, "mean_basin_volumes_Å3": {"Na": 9.2, "Li": 4.2, "Tl": 30.1, "Cl": 32.3}}, "ground_state": {"method": "r²SCAN+rVV10", "program": "our DFT code", "energy_above_hull_meV_per_atom": 69, "magnetic_order": "none"}, "run_times": {"this_property": ["Our DFT code, r²SCAN+rVV10 single point with Bader charges (16 atoms, 5×5×5 k-mesh): 11 s on 16 vCPUs (Intel Xeon)."]}}